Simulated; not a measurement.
{"formula": "C14H8Cl3N3O5Pb", "space_group": "P-1", "property": "orbital make-up of the electronic states", "method": {"name": "r²SCAN+rVV10, with Löwdin's projections of the states", "program": "our DFT code", "known_error": "In our tests on 61 crystals, our DFT code and VASP agreed within 0.05 eV on a centre and 1 point on a share nine times in ten, but another choice of orbitals often changes a share by 10 to 60% of itself, and typically moves a centre by 0.1 eV, or by 0.3 for an early metal's d and 0.7 for a metal's p."}, "notes": ["Our DFT code projects the states on free atoms' orbitals, made orthogonal by Löwdin's method, and our own script averages over energy, so counts and shares are approximate.", "A shell's centre is the mean energy of the middle 80% of its filled states, over all its element's atoms, and its marks are the means around their 10% and 90% points. Its count includes its share of the bonds, so a formally empty shell has one too.", "Energies are from the valence-band top, and states are counted down to −12 eV, or −17 for Pb 6s. A shell may have gaps between its marks, so its centre is a mean and needn't be a level. Weight in a distant band can pull a mark far out, and the centre too.", "The shares of the highest filled and the lowest empty state are means over any states that are degenerate with them. Those within 0.3 eV can differ, since a flatter band nearby can outweigh that state.", "The rest of the states lies in shells that aren't named, such as most elements' outer s, or in no orbital, as between the atoms.", "These states are calculated without spin–orbit coupling, which would split Pb 6p.", "The remaining notes are on the crystal's structure and ground state.", "The gap in r²SCAN+rVV10 is typically 20 to 30% too narrow, by our tests."], "caution": "Some of these results are doubtful; see the notes after them.", "structure": {"cell": {"a": 8.486, "b": 9.647, "c": 11.251, "alpha": 109.59, "beta": 99.06, "gamma": 105.5}, "sites": [["Pb", "2i", 0.0103, 0.3157, 0.1278], ["C", "2i", 0.0131, 0.6833, 0.3201], ["C", "2i", 0.0567, 0.8273, 0.4258], ["C", "2i", 0.1524, 0.8498, 0.5456], ["C", "2i", 0.1618, 0.589, 0.4453], ["C", "2i", 0.2084, 0.7291, 0.5585], ["C", "2i", 0.2228, 0.4659, 0.4526], ["C", "2i", 0.2393, 0.221, 0.3493], ["C", "2i", 0.2747, 0.5765, 0.0785], ["C", "2i", 0.3105, 0.7448, 0.6792], ["C", "2i", 0.3267, 0.4872, 0.5733], ["C", "2i", 0.344, 0.2332, 0.4643], ["C", "2i", 0.3677, 0.628, 0.6863], ["C", "2i", 0.3899, 0.3672, 0.5759], ["C", "2i", 0.4246, 0.7385, 0.1331], ["O", "2i", 0.0253, 0.1453, 0.8777], ["O", "2i", 0.1377, 0.9631, 0.8464], ["O", "2i", 0.1716, 0.537, 0.9726], ["O", "2i", 0.1742, 0.1274, 0.0443], ["O", "2i", 0.2798, 0.5042, 0.1525], ["N", "2i", 0.0629, 0.5679, 0.3297], ["N", "2i", 0.112, 0.0781, 0.9219], ["N", "2i", 0.1824, 0.3344, 0.3431], ["H", "2i", 0.0151, 0.9178, 0.4096], ["H", "2i", 0.0622, 0.338, 0.7756], ["H", "2i", 0.1864, 0.9579, 0.6312], ["H", "2i", 0.2023, 0.117, 0.2596], ["H", "2i", 0.3434, 0.8532, 0.7641], ["H", "2i", 0.3901, 0.1385, 0.463], ["H", "2i", 0.4478, 0.6407, 0.7773], ["H", "2i", 0.4761, 0.3841, 0.6656], ["Cl", "2i", 0.382, 0.3008, 0.8594], ["Cl", "2i", 0.4108, 0.8474, 0.0353], ["Cl", "2i", 0.4184, 0.8535, 0.2939]], "relaxed_in": "r²SCAN+rVV10", "starting_structure": "a measured one from the Crystallography Open Database"}, "values": {"filled_shells": {"Pb 6s": {"electrons_per_atom": 1.9, "centre_eV": -4.93, "lower_mark_eV": -8.3, "upper_mark_eV": -0.3}, "Pb 6p": {"electrons_per_atom": 1.0, "centre_eV": -3.27, "lower_mark_eV": -8.2, "upper_mark_eV": -0.8}, "C 2p": {"electrons_per_atom": 2.7, "centre_eV": -5.06, "lower_mark_eV": -9.9, "upper_mark_eV": -1.1}, "O 2p": {"electrons_per_atom": 4.6, "centre_eV": -3.14, "lower_mark_eV": -7.8, "upper_mark_eV": -0.5}, "N 2p": {"electrons_per_atom": 3.0, "centre_eV": -4.94, "lower_mark_eV": -9.3, "upper_mark_eV": -0.9}, "H 1s": {"electrons_per_atom": 0.7, "centre_eV": -5.78, "lower_mark_eV": -10.0, "upper_mark_eV": -3.0}, "Cl 3p": {"electrons_per_atom": 5.0, "centre_eV": -3.06, "lower_mark_eV": -6.9, "upper_mark_eV": -1.5}}, "shares_within_0.3_eV_of_the_valence_band_top_percent": {"O 2p": 50, "C 2p": 31, "N 2p": 7, "Pb 6s": 6, "Cl 3p": 1, "Pb 6p": 1, "the rest": 2}, "shares_within_0.3_eV_of_the_conduction_band_bottom_percent": {"C 2p": 75, "N 2p": 19, "Pb 6p": 2, "O 2p": 1, "the rest": 4}, "shares_of_the_highest_filled_state_percent": {"O 2p": 64, "Pb 6s": 13, "N 2p": 10, "C 2p": 5, "Pb 6p": 1, "H 1s": 1, "Cl 3p": 1, "the rest": 4}, "shares_of_the_lowest_empty_state_percent": {"C 2p": 72, "N 2p": 20, "Pb 6p": 2, "O 2p": 1, "the rest": 4}}, "ground_state": {"method": "r²SCAN+rVV10", "program": "our DFT code", "energy_above_hull_meV_per_atom": 399, "magnetic_order": "none"}, "notes_on_the_results": {"notes": ["What a shell has below the lowest energy that is counted, as in the 2s bands of N, O and F, is left out, so its count can be short. That limit may run through a band here, so the marks and centres of H 1s may depend on it."]}, "run_times": {"this_property": ["Our DFT code, r²SCAN+rVV10 single point with density of states (68 atoms, 36 k-points, 294-point k-mesh for the density of states): 9.8 min on 16 vCPUs (Intel Xeon)."]}}